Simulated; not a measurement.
{"material": "Pd(111) on SnO₂(100) (rutile structure)", "family": "metal films on oxides and halides", "design": {"metal": "Pd(111)", "substrate": "SnO2(100)"}, "interface": "Pd(111) on SnO₂(100) (rutile structure)", "metal_structure": "fcc", "model": "A clean film on a clean face, at 0 K. It is strained to a common cell with at least six of its atoms to a layer, and never to a smaller one or a multiple of that, even where the two lattices match, so it usually meets the face at many different sites. The work of adhesion is the work to part them, or twice the metal's surface energy if that is less. The contact angle follows from it by the Young–Dupré equation.", "method": "r²SCAN+rVV10 with PAW at 450 eV, in the DFT code. The learned potential PET-MAD searched for the face's reconstruction and the film's placing, and DFT relaxed the lowest that it found, with the ceramic's lower half held and the film's outer layers rigid. There is no dipole correction. Each material's crystal and surface energy, and an insulator's band edges, were calculated once beforehand, and aren't among this design's timed runs.", "check_against_measurements": {"summary": "The work of adhesion was compared with published wetting, mostly read at second hand (Harding 1970, Ogino 1973, Li 1992, Gladkikh 2015, and others). Nearly all is of liquid drops, whose works were divided by 0.78, the median ratio of the liquids' measured tensions to the calculated surface energies. On 46 pairs, changes were 0.73 J/m² off, against 0.84 for predicting none, but changes of substrate alone were no better than predicting none, and Fe, Co and Ni on silica came out about 1 J/m² too low. So the least change is supported only for a change of metal. A single contact angle, fitted to all pairs, does better, at 0.60. Pairs that reacted in the laboratory were left out, though some are allowed here, such as Ti on MgO. The angle was not scored, and the height and the barrier are unchecked. Three pairs that were found later, on Y₂O₃ and BaTiO₃, were missed by 0.4 to 0.6 J/m², and leave those figures nearly as they are. Only 16 of the listed crystals were compared, so the rest are unchecked, as are films of Sb, Bi and compounds.", "properties": {"work of adhesion": {"bar": "missed, with an error in a change of 0.73 J/m² where at most 0.45 was allowed, and 73% of signs right where 80% were needed", "least_change_taken_as_resolved": "0.8 J/m²"}}, "failed": {"a work of adhesion's change between two substrates": "an error in a change of 0.68 J/m², against a bar of 0.45 and 0.60 for predicting no change"}}, "warnings": ["A barrier below about 1 eV may be no barrier at all, since r²SCAN's Fermi level stops near its own conduction edge, which lies up to 0.8 eV below HSE06's."], "work_of_adhesion_J_per_m2": 1.38, "work_to_part_J_per_m2": 1.38, "work_to_part_before_sides_relax_J_per_m2": 2.04, "work_to_part_by_PET_MAD_J_per_m2": 0.92, "contact_angle_degrees": 106, "metal_surface_energy_J_per_m2": 1.89, "ceramic_surface_energy_mean_of_both_faces_J_per_m2": 1.69, "first_layer_above_highest_ceramic_atom_angstrom": 1.69, "first_layer_to_nearest_ceramic_atom": {"Pd–O": {"least_angstrom": 2.03, "mean_angstrom": 2.49}, "Pd–Sn": {"least_angstrom": 2.69, "mean_angstrom": 3.02}}, "area_angstrom2": 91.0, "film_principal_strains": [-0.004, -0.0043], "angle_as_laid_between_film_shortest_in_plane_bond_and_face_shortest_repeat_degrees": 0.0, "k_mesh": [5, 2, 1], "electron_barrier_with_HSE06_edges_eV": 0.22, "ceramic_HSE06_gap_on_its_mesh_eV": 2.92, "barrier_range_over_the_middle_atoms_eV": 0.33, "barrier_definition": "The bulk's HSE06 conduction edge, lined up on the electrostatic potential at the slab's middle atoms, less the slab's r²SCAN+rVV10 Fermi level. The range is the span of those atoms' line-ups. That span is between single sites of a thin, relaxed slab, and isn't the mean's error. In 101 test designs the innermost atoms alone moved the mean by at most about 0.25 eV.", "bulk_HSE06_and_r2SCAN_edges_seconds_on_16_CPUs": 33, "structure_relaxed_by_PET_MAD": {"cell_angstrom": [[-4.746, 0.0, 0.0], [0.0, -19.185, 0.0], [0.0, 0.0, 28.673]], "elements": ["O", "O", "O", "O", "O", "O", "Sn", "Sn", "Sn", "Sn", "Sn", "Sn", "O", "O", "O", "O", "O", "O", "O", "O", "O", "O", "O", "O", "Sn", "Sn", "Sn", "Sn", "Sn", "Sn", "O", "O", "O", "O", "O", "O", "O", "O", "O", "O", "O", "O", "Sn", "Sn", "Sn", "Sn", "Sn", "Sn", "O", "O", "O", "O", "O", "O", "O", "O", "O", "O", "O", "O", "Sn", "Sn", "Sn", "Sn", "Sn", "Sn", "O", "O", "O", "O", "O", "O", "Pd", "Pd", "Pd", "Pd", "Pd", "Pd", "Pd", "Pd", "Pd", "Pd", "Pd", "Pd", "Pd", "Pd", "Pd", "Pd", "Pd", "Pd", "Pd", "Pd", "Pd", "Pd", "Pd", "Pd", "Pd", "Pd", "Pd", "Pd", "Pd", "Pd", "Pd", "Pd", "Pd", "Pd", "Pd", "Pd", "Pd", "Pd", "Pd", "Pd", "Pd", "Pd", "Pd", "Pd", "Pd", "Pd", "Pd", "Pd", "Pd", "Pd", "Pd", "Pd", "Pd", "Pd", "Pd", "Pd"], "positions_angstrom": [[-4.074, -14.388, 5.5], [-4.074, -11.191, 5.5], [-4.074, -7.993, 5.5], [-4.074, -4.796, 5.5], [-4.074, -1.598, 5.5], [-4.074, -17.586, 5.5], [-4.683, -15.987, 6.531], [-4.683, -12.789, 6.531], [-4.683, -9.592, 6.531], [-4.683, -6.394, 6.531], [-4.683, -3.197, 6.531], [-4.683, -19.184, 6.531], [-1.045, -14.388, 7.392], [-1.045, -11.191, 7.392], [-1.045, -7.993, 7.392], [-1.045, -4.796, 7.392], [-1.045, -1.598, 7.392], [-1.045, -17.586, 7.392], [-3.343, -15.987, 8.046], [-3.343, -12.79, 8.046], [-3.343, -9.592, 8.046], [-3.343, -6.395, 8.046], [-3.343, -3.197, 8.046], [-3.343, 0.0, 8.046], [-2.374, -14.388, 8.936], [-2.374, -11.191, 8.936], [-2.374, -7.994, 8.936], [-2.374, -4.796, 8.936], [-2.374, -1.599, 8.936], [-2.374, -17.586, 8.936], [-1.451, -15.987, 9.857], [-1.451, -12.79, 9.857], [-1.451, -9.592, 9.857], [-1.451, -6.395, 9.857], [-1.451, -3.197, 9.857], [-1.451, 0.0, 9.857], [-3.776, -14.387, 10.483], [-3.802, -11.181, 10.46], [-3.796, -8.002, 10.45], [-3.792, -4.795, 10.437], [-3.796, -1.588, 10.449], [-3.801, -17.593, 10.46], [-0.016, -16.004, 11.316], [-0.016, -12.772, 11.317], [-0.027, -9.585, 11.35], [-0.007, -6.392, 11.317], [-0.007, -3.2, 11.317], [-0.027, -0.007, 11.349], [-0.964, -14.388, 12.206], [-0.992, -11.21, 12.251], [-0.998, -7.982, 12.17], [-0.994, -4.795, 12.149], [-0.998, -1.608, 12.17], [-0.993, -17.566, 12.248], [-3.442, -16.013, 12.926], [-3.442, -12.762, 12.926], [-3.365, -9.57, 12.897], [-3.354, -6.382, 12.867], [-3.354, -3.206, 12.867], [-3.364, -0.02, 12.896], [-2.4, -14.388, 13.608], [-2.356, -11.142, 13.788], [-2.326, -7.954, 13.725], [-2.32, -4.794, 13.703], [-2.327, -1.634, 13.725], [-2.358, -17.633, 13.785], [-1.552, -15.92, 14.694], [-1.555, -12.861, 14.697], [-1.172, -9.518, 14.437], [-1.141, -6.358, 14.387], [-1.14, -3.228, 14.387], [-1.172, -0.069, 14.438], [-7.886, -2.007, 16.279], [-5.472, -0.634, 16.376], [-7.902, -4.789, 16.278], [-5.511, -3.399, 16.364], [-7.885, -7.568, 16.278], [-5.51, -6.185, 16.364], [-7.845, -10.315, 16.314], [-5.468, -8.942, 16.376], [-7.791, -13.014, 16.447], [-5.398, -11.632, 16.481], [-7.79, -15.737, 16.441], [-5.364, -14.376, 16.493], [-7.846, -18.441, 16.312], [-5.398, -17.122, 16.477], [-4.718, -2.035, 18.611], [-7.077, -0.686, 18.652], [-4.733, -4.782, 18.606], [-7.107, -3.414, 18.645], [-4.716, -7.528, 18.612], [-7.106, -6.15, 18.645], [-4.666, -10.252, 18.67], [-7.075, -8.878, 18.653], [-4.618, -13.002, 18.689], [-7.03, -11.607, 18.704], [-4.618, -15.746, 18.686], [-7.0, -14.375, 18.722], [-4.669, -18.495, 18.667], [-7.031, -17.142, 18.702], [-6.263, -2.038, 20.926], [-3.89, -0.668, 20.926], [-6.263, -4.778, 20.926], [-3.89, -3.408, 20.926], [-6.263, -7.519, 20.926], [-3.89, -6.149, 20.926], [-6.263, -10.26, 20.926], [-3.89, -8.89, 20.926], [-6.263, -13.0, 20.926], [-3.89, -11.63, 20.926], [-6.263, -15.741, 20.926], [-3.89, -14.371, 20.926], [-6.263, -18.482, 20.926], [-3.89, -17.112, 20.926], [-7.845, -2.038, 23.173], [-5.472, -0.668, 23.173], [-7.845, -4.778, 23.173], [-5.472, -3.408, 23.173], [-7.845, -7.519, 23.173], [-5.472, -6.149, 23.173], [-7.845, -10.26, 23.173], [-5.472, -8.889, 23.173], [-7.845, -13.0, 23.173], [-5.472, -11.63, 23.173], [-7.845, -15.741, 23.173], [-5.472, -14.371, 23.173], [-7.845, -18.482, 23.173], [-5.472, -17.111, 23.173]]}, "structure_relaxed_by_DFT": {"cell_angstrom": [[-4.746, 0.0, 0.0], [0.0, -19.185, 0.0], [0.0, 0.0, 28.673]], "elements": ["O", "O", "O", "O", "O", "O", "Sn", "Sn", "Sn", "Sn", "Sn", "Sn", "O", "O", "O", "O", "O", "O", "O", "O", "O", "O", "O", "O", "Sn", "Sn", "Sn", "Sn", "Sn", "Sn", "O", "O", "O", "O", "O", "O", "O", "O", "O", "O", "O", "O", "Sn", "Sn", "Sn", "Sn", "Sn", "Sn", "O", "O", "O", "O", "O", "O", "O", "O", "O", "O", "O", "O", "Sn", "Sn", "Sn", "Sn", "Sn", "Sn", "O", "O", "O", "O", "O", "O", "Pd", "Pd", "Pd", "Pd", "Pd", "Pd", "Pd", "Pd", "Pd", "Pd", "Pd", "Pd", "Pd", "Pd", "Pd", "Pd", "Pd", "Pd", "Pd", "Pd", "Pd", "Pd", "Pd", "Pd", "Pd", "Pd", "Pd", "Pd", "Pd", "Pd", "Pd", "Pd", "Pd", "Pd", "Pd", "Pd", "Pd", "Pd", "Pd", "Pd", "Pd", "Pd", "Pd", "Pd", "Pd", "Pd", "Pd", "Pd", "Pd", "Pd", "Pd", "Pd", "Pd", "Pd", "Pd", "Pd"], "positions_angstrom": [[-4.074, -14.388, 5.5], [-4.074, -11.191, 5.5], [-4.074, -7.993, 5.5], [-4.074, -4.796, 5.5], [-4.074, -1.598, 5.5], [-4.074, -17.586, 5.5], [-4.683, -15.987, 6.531], [-4.683, -12.789, 6.531], [-4.683, -9.592, 6.531], [-4.683, -6.394, 6.531], [-4.683, -3.197, 6.531], [-4.683, -19.184, 6.531], [-1.045, -14.388, 7.392], [-1.045, -11.191, 7.392], [-1.045, -7.993, 7.392], [-1.045, -4.796, 7.392], [-1.045, -1.598, 7.392], [-1.045, -17.586, 7.392], [-3.343, -15.987, 8.046], [-3.343, -12.79, 8.046], [-3.343, -9.592, 8.046], [-3.343, -6.395, 8.046], [-3.343, -3.197, 8.046], [-3.343, 0.0, 8.046], [-2.374, -14.388, 8.936], [-2.374, -11.191, 8.936], [-2.374, -7.994, 8.936], [-2.374, -4.796, 8.936], [-2.374, -1.599, 8.936], [-2.374, -17.586, 8.936], [-1.451, -15.987, 9.857], [-1.451, -12.79, 9.857], [-1.451, -9.592, 9.857], [-1.451, -6.395, 9.857], [-1.451, -3.197, 9.857], [-1.451, 0.0, 9.857], [-3.798, -14.388, 10.447], [-3.809, -11.193, 10.43], [-3.804, -8.001, 10.412], [-3.8, -4.796, 10.404], [-3.804, -1.592, 10.412], [-3.809, -17.584, 10.428], [-0.016, -15.995, 11.329], [-0.016, -12.782, 11.329], [-0.013, -9.588, 11.335], [0.002, -6.393, 11.312], [0.002, -3.199, 11.311], [-0.013, -0.005, 11.334], [-0.983, -14.388, 12.213], [-0.99, -11.201, 12.213], [-0.994, -7.986, 12.138], [-0.991, -4.796, 12.119], [-0.994, -1.607, 12.136], [-0.99, -17.577, 12.209], [-3.405, -16.011, 12.899], [-3.406, -12.768, 12.902], [-3.351, -9.568, 12.856], [-3.34, -6.385, 12.835], [-3.34, -3.206, 12.834], [-3.351, -0.025, 12.854], [-2.397, -14.39, 13.678], [-2.351, -11.141, 13.754], [-2.312, -7.958, 13.709], [-2.308, -4.795, 13.692], [-2.312, -1.633, 13.708], [-2.348, -17.637, 13.752], [-1.392, -15.967, 14.61], [-1.401, -12.815, 14.62], [-1.153, -9.531, 14.394], [-1.112, -6.365, 14.33], [-1.111, -3.224, 14.328], [-1.149, -0.06, 14.389], [-7.871, -2.01, 16.25], [-5.461, -0.673, 16.326], [-7.883, -4.784, 16.25], [-5.492, -3.414, 16.313], [-7.87, -7.557, 16.249], [-5.491, -6.152, 16.313], [-7.849, -10.309, 16.242], [-5.458, -8.893, 16.328], [-7.822, -13.018, 16.303], [-5.408, -11.616, 16.397], [-7.822, -15.729, 16.294], [-5.382, -14.375, 16.414], [-7.85, -18.442, 16.243], [-5.408, -17.133, 16.393], [-4.727, -2.022, 18.549], [-7.089, -0.667, 18.574], [-4.738, -4.783, 18.547], [-7.11, -3.41, 18.576], [-4.726, -7.544, 18.549], [-7.11, -6.156, 18.576], [-4.686, -10.275, 18.587], [-7.088, -8.898, 18.573], [-4.648, -13.008, 18.604], [-7.052, -11.631, 18.595], [-4.649, -15.741, 18.603], [-7.034, -14.375, 18.604], [-4.688, -18.474, 18.584], [-7.053, -17.118, 18.592], [-6.279, -2.042, 20.832], [-3.906, -0.671, 20.832], [-6.279, -4.782, 20.832], [-3.906, -3.412, 20.832], [-6.279, -7.523, 20.832], [-3.906, -6.153, 20.832], [-6.279, -10.264, 20.832], [-3.906, -8.893, 20.832], [-6.279, -13.004, 20.832], [-3.906, -11.634, 20.832], [-6.279, -15.745, 20.832], [-3.906, -14.375, 20.832], [-6.279, -18.486, 20.832], [-3.906, -17.115, 20.832], [-7.861, -2.042, 23.078], [-5.488, -0.671, 23.078], [-7.861, -4.782, 23.078], [-5.488, -3.412, 23.078], [-7.861, -7.523, 23.078], [-5.488, -6.153, 23.078], [-7.861, -10.264, 23.078], [-5.488, -8.893, 23.078], [-7.861, -13.004, 23.078], [-5.488, -11.634, 23.078], [-7.861, -15.745, 23.078], [-5.488, -14.375, 23.078], [-7.861, -18.486, 23.078], [-5.488, -17.115, 23.078]]}, "run_times": ["search of a film's placings with PET-MAD (128 atoms): 82 s on 16 vCPUs (Intel Xeon).", "r²SCAN+rVV10 relaxation of a slab, 5 runs (56 to 128 atoms): 43 to 549 s each on 16 vCPUs (AMD EPYC).", "r²SCAN+rVV10 levels of a slab (128 atoms): 138 s on 16 vCPUs (AMD EPYC)."]}